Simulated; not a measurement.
{"formula": "PtO", "space_group": "P4_2/mmc", "property": "electron–phonon coupling and superconductivity", "method": {"name": "An attempt at harmonic phonons and their coupling to the electrons by linear response in r²SCAN, without spin–orbit coupling, and then at the isotropic Eliashberg equations, with an assumed μ* of 0.13, the conventional value (arXiv:cond-mat/9604124), which we take at the phonons' root mean square energy", "program": "dft"}, "notes": ["The DFT code relaxed the crystal again in r²SCAN, where its volume is the same. Linear response gave its harmonic phonons and their coupling to the electrons, on a mesh that stands for a supercell 12 Å wide. The electrons' smearing of 0.4 eV, with which the phonons were calculated, can hide a weak charge-density wave. For the sums over the Fermi surface, the phonons and their coupling were interpolated onto a much denser mesh.", "Spin–orbit coupling is left out, which may matter with Pt."], "caution": "Some of these results are doubtful; see the notes after them.", "structure": {"cell": {"a": 3.125, "c": 5.276}, "sites": [["Pt", "2c", 0, 0.5, 0], ["O", "2e", 0, 0, 0.25]], "relaxed_in": "r²SCAN", "starting_structure": "a calculated one from the Materials Project"}, "values": {"electron_phonon_coupling_lambda": null, "superconducting_temperature_K": null}, "ground_state": {"method": "r²SCAN", "program": "dft", "energy_above_hull_meV_per_atom": 106, "magnetic_order": "none"}, "notes_on_the_results": {"notes": ["No value is given. It is a semimetal or a poor metal, with a plasma energy of 0.9 eV in r²SCAN, whose few carriers depend too much on the functional and the mesh.", "The run's numbers follow all the same. They may be far off.", "Coupling: λ = 0.03, with 0.10 states per eV per atom at r²SCAN's Fermi level. The density of states is averaged over much less than 0.1 eV, and a mean over that range differs from it. The phonons that couple have a logarithmic mean of 10.7 meV and a root mean square of 33.0 meV, so λ⟨ω²⟩ = 35 meV². That product goes inversely as the mass of the atoms that move, so it weighs light atoms most, and compares the strength of scattering only between crystals of like masses. The highest phonon is 83.2 meV.", "Phonons under 9.3 meV give half of λ. By wavevector, the 4% of the zone that couples most strongly gives half. The three lowest of the 12 branches give 68%. By the atoms that move, Pt gives 0.02 and O gives 0.01.", "Transition: the isotropic Eliashberg equations give none down to 0.1 K with an assumed repulsion of μ* = 0.13, or even 0.10.", "The coupling makes the electrons 1 + λ = 1.03 times as heavy, and with that their heat capacity over the temperature is γ = 0.48 mJ/(mol K²) per formula unit. The bands alone give a plasma energy of E = 0.9 eV and a Fermi speed of v = 0.19 × 10⁶ m/s, in the mean over directions. With no isotropic transition, no gap, penetration depth or coherence length is given.", "With an eighth of the points on the mesh for the Fermi surface, λ comes out 1% lower. The density of states on the mesh for the Fermi surface is 8% below the converged one, so λ is probably about as much too low. The figure that is given for the states at the Fermi level is the converged one, and not the mesh's. The phonons' own mesh wasn't refined. Correcting the interpolated phonons on a finer mesh of k-points moves λ by an estimated 18%, so it is rougher than usual.", "The remaining notes are on the crystal's structure and ground state.", "The ground state's bands, in r²SCAN, touch or overlap only slightly, and that functional can close a real gap.", "Spin–orbit coupling takes the ground state's density of states at the Fermi level from 0.12 to 0.10 per eV per atom."], "on_the_method": {"known_error": "In our tests on 39 superconductors it gave 0.3 to 5.5 times the measured transition temperature, and typically 1.3 times, on 20 its λ was typically 1.5 times the value inferred from experiment, and a few metals that hardly superconduct, or don't, got transitions of up to 12 K. Those runs had passed the checks that this one failed."}}, "run_times": {"this_property": ["r²SCAN single point (4 atoms, 150 k-points): 4 s on 4 vCPUs (AMD EPYC).", "r²SCAN relaxation (4 atoms, 720 k-points, 4 steps): 5 s on 4 vCPUs (Intel Xeon).", "r²SCAN relaxation (4 atoms, 4,050 k-points, 4 steps): 8 s on 16 vCPUs (AMD EPYC).", "r²SCAN DFPT electron–phonon coupling with its ground state, Boltzmann resistivity and Eliashberg equations (4 atoms, 864 k-points, 32-point q-mesh, 10,976-point fine k- and q-mesh): 9.8 min on 16 vCPUs (Intel Xeon).", "Together these used 2.7 vCPU-hours."]}}